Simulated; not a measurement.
{"formula": "K3SiSe3", "space_group": "C2/m", "property": "electric field gradients and quadrupole couplings", "method": {"name": "r²SCAN+rVV10", "program": "dft", "known_error": "In our tests on 74 crystals, 83 quadrupole couplings of various elements lay typically 10% from the measured ones, and within 25% four times in five, though small ones can be far off."}, "notes": ["The gradients are for atoms at rest. Vzz is the tensor's principal value of largest size. A coupling is the size of eQVzz/h, for the isotope's tabulated quadrupole moment Q (Stone, IAEA, INDC(NDS)-0833, 2021). A site's number counts its element's sites in the structure's order.", "The remaining notes are on the crystal's structure and ground state.", "The gap in r²SCAN+rVV10 is typically 20 to 30% too narrow, by our tests."], "caution": "The crystal's structure or ground state is in some doubt; see the notes after the results.", "structure": {"cell": {"a": 8.934, "b": 12.675, "c": 8.303, "beta": 116.54}, "sites": [["K", "4e", 0.25, 0.25, 0], ["K", "4h", 0, 0.1645, 0.5], ["K", "4i", 0.2846, 0, 0.3179], ["Si", "4i", 0.3871, 0, 0.852], ["Se", "4i", 0.1369, 0, 0.8672], ["Se", "8j", 0.0961, 0.3526, 0.297]], "relaxed_in": "r²SCAN+rVV10", "starting_structure": "a calculated one, made by putting other elements into a structure from the Materials Project or the Crystallography Open Database and relaxing it with the learned potential PET-OMat"}, "values": {"sites": {"K1": {"Vzz_1e21_V_per_m2": 2.17, "asymmetry": 0.71, "Vzz_axis": "at 81° to its shortest bond (to Se)", "isotope": "39K", "quadrupole_coupling_size_MHz": 3.17, "highest_NQR_line_MHz": 1.71}, "K2": {"Vzz_1e21_V_per_m2": -1.93, "asymmetry": 0.1, "Vzz_axis": "towards a neighbouring Se", "isotope": "39K", "quadrupole_coupling_size_MHz": 2.81, "highest_NQR_line_MHz": 1.41}, "K3": {"Vzz_1e21_V_per_m2": -1.28, "asymmetry": 0.78, "Vzz_axis": "at 12° to its shortest bond (to Se)", "isotope": "39K", "quadrupole_coupling_size_MHz": 1.87, "highest_NQR_line_MHz": 1.02}, "Si": {"Vzz_1e21_V_per_m2": -2.67, "asymmetry": 0.02}, "Se1": {"Vzz_1e21_V_per_m2": 26.9, "asymmetry": 0.12}, "Se2": {"Vzz_1e21_V_per_m2": 26.1, "asymmetry": 0.07}}}, "ground_state": {"method": "r²SCAN+rVV10", "program": "dft", "energy_above_hull_meV_per_atom": 0, "magnetic_order": "none"}, "notes_on_the_results": {"notes": ["The remaining notes are on the crystal's structure and ground state.", "Learned potentials relaxed some other structures of this formula and put them higher, and DFT didn't calculate them, so one may still be lower."]}, "run_times": {"this_property": ["r²SCAN+rVV10 single point with electric field gradients (14 atoms, 84 k-points): 14 s on 16 vCPUs (Intel Xeon)."]}}